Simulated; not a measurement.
{"formula": "LaRh2Ga", "space_group": "Pmmn", "property": "electric field gradients and quadrupole couplings", "method": {"name": "r²SCAN", "program": "dft", "known_error": "In our tests on 74 crystals, 83 quadrupole couplings of various elements lay typically 10% from the measured ones, and within 25% four times in five, though small ones can be far off."}, "notes": ["The gradients are for atoms at rest. Vzz is the tensor's principal value of largest size. A coupling is the size of eQVzz/h, for the isotope's tabulated quadrupole moment Q (Stone, IAEA, INDC(NDS)-0833, 2021)."], "caution": "Some of these results are doubtful; see the notes after them.", "structure": {"origin_choice": 2, "cell": {"a": 4.216, "b": 6.152, "c": 5.99}, "sites": [["La", "2a", 0.25, 0.25, 0.1407], ["Rh", "4e", 0.25, 0.0245, 0.6584], ["Ga", "2b", 0.25, 0.75, 0.3409]], "relaxed_in": "r²SCAN", "starting_structure": "a calculated one from the Alexandria database"}, "values": {"sites": {"La": {"Vzz_1e21_V_per_m2": 11.8, "asymmetry": 0.83, "isotope": "139La", "quadrupole_coupling_size_MHz": 58.7, "highest_NQR_line_MHz": 11.7}, "Rh": {"Vzz_1e21_V_per_m2": -5.64, "asymmetry": 0.85}, "Ga": {"Vzz_1e21_V_per_m2": -4.54, "asymmetry": 0.84, "Vzz_axis": "along a", "isotope": "69Ga", "quadrupole_coupling_size_MHz": 18.8, "highest_NQR_line_MHz": 10.4}}}, "ground_state": {"method": "r²SCAN", "program": "dft", "energy_above_hull_meV_per_atom": 77, "magnetic_order": "none"}, "notes_on_the_results": {"notes": ["By Löwdin's projections, Ga's p orbital along the axis of Vzz holds 0.77 electrons, and the two across it 0.72 each on average. These counts move charge from anions to cations, so they compare only between sites with like neighbours, and to about 0.03 electron. In our tests an imbalance of under 0.2 electron followed the gradient poorly.", "At La and Rh, a coarser mesh of k-points may change the gradient by up to a quarter, or by 0.04 × 10²¹ V/m² where it is small.", "Where the asymmetry is near 1, Vzz's sign and axis say little."]}, "run_times": {"this_property": ["r²SCAN single point with electric field gradients, 2 runs (8 atoms): 10 s (1,232 k-points) and 27 s (2,520 k-points) on 16 vCPUs (AMD EPYC).", "r²SCAN single point (8 atoms, 560 k-points): 21 s on 4 vCPUs (AMD EPYC).", "Together these used 11 vCPU-minutes."]}}